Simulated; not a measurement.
{"title": "the first reaction of Br₂ near the Ge–Ge back bond of (*Ge)₂GeF₂, on Ge(100)-(2×1), with one F on each dimer atom (after 1 F₂)", "sort": "an etchant's first reaction at a bond", "process": "chemical etching, by neutral molecules or atoms in a vacuum, with no ions, light or solvent", "equation": "the surface + Br₂(g) → Br (on a further Ge43 and a further Ge51) + Br (on the site's own Ge49), with the surface's Ge43–Ge51 parted, and Ge52–F81 formed", "notation": "A star marks an atom that is bound to the rest of the solid, a dot a dangling bond, and (g) one molecule or atom in the gas.", "surface": "Ge(100)-(2×1), with one F on each dimer atom. It was made from the H-ended face, with F in place of each H. The surface had already been through (*Ge)₂(*GeF)GeF + F₂(g) → (*Ge)₂GeF₂ + *GeF₂. Each earlier step gave the lowest such product that a search found, whatever its barrier.", "molecules": ["Br₂, bromine"], "method": {"slab": "The slab was cut from the bulk crystal, with 7 atomic layers and an H-capped back. The lowest 2 layers and their H are held. For this record DFT relaxed all but the 32 held atoms of the slab's 82 (Ge₅₆H₁₆F₁₀), in a periodic cell of 11.31 by 11.31 Å at 90° (1.28 nm²) that is 27.5 Å high. The cell's sides and the held atoms' places were set beforehand, with our DFT code, another plane-wave PAW code.", "dft": "Plane-wave PAW DFT in VASP 6.6.1, with a cutoff of 500 eV, a 2×2 mesh of k-points shifted from Γ by 0.5 and 0.5 of a step, Gaussian smearing of 0.01 eV and a dipole correction. Each gas is one molecule in a box, at the same cutoff. The PAW datasets are VASP's Br_GW, F_GW_new, Ge_GW, Ge_d and H_GW, whose projectors are applied in real space on slabs. Of an element's two, the one with the d shell as valence is for its atoms in the bonds that the search named, those that leave, those bound to N, O or F before the step, and a gas's. Structures were converged on r²SCAN+rVV10's own forces, to 0.045 eV/Å unless a doubt says otherwise, by our optimiser, in which a learned potential only chooses the next point. Each energy is then a single point from a fresh start, with its total moment held at a whole number. Where a closed shell on a slab had orbitals that polarise easily, or a narrow gap, a start with opposed moments was tried too, and a triplet if that won, if the gap was narrow or, in r²SCAN+rVV10, if one atom had filled and empty levels close together. A molecule with a small gap was tried at other total moments. Other methods began from r²SCAN+rVV10's moments, and on a slab kept an open shell's total. The lowest state is given, and that search can miss a lower one. The values in HSE06-D3(BJ), rev-vdW-DF2 and RPBE are such single points on r²SCAN+rVV10's structures, and not those methods' own minima or saddles. RPBE has no dispersion term, so can put a state that dispersion binds, as it does a large adsorbed molecule, far too high. Short launches in RPBE start each run, seed its spins, and print the charges of r²SCAN+rVV10's orbitals, which they then hold still. Their energies and forces, of which VASP can warn, aren't used. HSE06's exact exchange is on VASP's coarser grid (PRECFOCK = Fast), which by an estimate puts about 1% of such cases off by 0.02 to 0.05 eV, or over 10% of a small value.", "search": "Paths were searched with the potential PET-MAD (PET-MAD-S 1.6, learned from r²SCAN without spin), with D3(BJ) added. From 5 choices of reacting atoms it relaxed 96 poses with the bonds half made, tried to climb from 17 of them to saddles, and drove the bonds from 10 other starts, and found 7 paths, repeats included. The choices were of these sorts: end on; side on. 5 of the lowest paths were then tried in DFT. The record gives one that runs downhill from the gas if there is one, and otherwise the lowest, preferring those without side reactions. Each saddle has a negative curvature in DFT, and was followed down on both sides. A lower path, or another reaction altogether, may exist. Any barrier between the gas and the path's start wasn't searched for in DFT. Beside those counts, a second search from 34 new starts, with another learned potential, offered DFT two further paths. The path that is given came from it. Paths that begin after some other reaction were refused. That was so for 6 of the first search's tries, so another reaction may come first.", "zero_point_terms": "They are harmonic, from the vibrations of 10 atoms at and around the reacting bonds, with all the others held. DFT's are from central differences of 0.03 Å, which soften the turning of an X–H, so that a free H₂'s or HF's reads up to about 200i cm⁻¹. "}, "known_errors": ["Where 17 saddles from the same search were set against experiments, mostly for small molecules on silicon and metals, r²SCAN+rVV10's energy from the gas was off by 0.38 eV on average (70% of their mean size), and too low in 16. Against seven measured activation energies of eliminations from silanes, halodisilanes and germanes in the gas, r²SCAN+rVV10 with zero-point terms was off by 0.18 eV on average (8%), and missed our mark on the changes between like reactions (0.28 eV off, or about 100% of their mean size). On those molecules ωB97M-V (7%) and CCSD(T) (5%) met our marks. The highest step of one atom's removal didn't predict the measured activation energies of eight whole etches of Si and SiO₂, and missed our mark. Three of those, all by halogens or their atoms, had a stage for which no path to a stable product was found, and the other five were off by 0.8 eV on average (about 80%). These checks, and any counts of repeated searches, are from calculations in our DFT code, another code. The quickest 26 of 28 steps that were searched afresh in both codes had the same sort of outcome, though in one a search found only a part of the path. Their r²SCAN+rVV10 barriers and other energies differed by a mean 0.018 eV (under 2%), and by at most 0.05 eV but for two reaction energies (0.13 and 0.28 eV), whose searches probably found different products. The other 2 weren't compared.", "In a random 44 steps with a whole barrier, a harder search from another seed moved that by a mean 0.04 eV (3%), and lowered no highest saddle by over 0.05 eV, but in two it found only a barrier 0.3 or 0.5 eV (5 or 48%) higher. Of eight with a partial or stray path, it lowered one by 1.05 eV (75% of those barriers' mean). Of 11 with no barrier, it gave a saddle in one. ", "Energies are electronic ones, extrapolated to no smearing, with no zero-point, thermal or entropy terms and no spin–orbit coupling. They hold for this slab and coverage, and the slab's size wasn't varied for this case.", "A surface that earlier steps prepared may not be in its lowest form. ", "Only this bond was searched, so the etchant may react more easily at another. "], "doubts": ["Some of these results are doubtful; see the notes after them."], "reacting_bonds": {"mechanism_searched": "A search for the cleavage of just this bond found no path from the whole etchant and surface. So this one asked only for one Br–Br bond's parting beside it, and the equation tells what followed.", "how_the_search_began": "side on", "bonds_to_break": ["Br83–Br84"], "pairs_that_the_search_drew_together": ["Ge49–Br83", "Ge42–Br84"], "bonds_free_to_break_or_stay": ["Ge49–Ge42"]}, "outcome": "One saddle was found on the path.", "values": [{"quantity": "barrier", "definition": "The energy of the saddle less that of the path's start.", "eV": {"r²SCAN+rVV10": 0.43, "HSE06-D3(BJ)": 0.64, "rev-vdW-DF2": 0.24, "RPBE": 0.59}, "agreement": "The slab's 3 methods with dispersion span 0.40 eV, or 93% of r²SCAN+rVV10's value.", "zero_point_term_to_add_eV": {"r²SCAN+rVV10": -0.01}}, {"quantity": "saddle's energy from the gas", "definition": "The energy of the saddle less that of the reactants apart. It's negative where the saddle lies below the gas's level.", "eV": {"r²SCAN+rVV10": 0.1, "HSE06-D3(BJ)": 0.35, "rev-vdW-DF2": -0.01, "RPBE": 1.02}, "agreement": "The slab's 3 methods with dispersion lie on both sides of zero, and span 0.36 eV. RPBE, without dispersion, has the same sign as r²SCAN+rVV10.", "zero_point_term_to_add_eV": {"r²SCAN+rVV10": 0.01}}, {"quantity": "reverse barrier", "definition": "The energy of the saddle less that of the path's end.", "eV": {"r²SCAN+rVV10": 1.64, "HSE06-D3(BJ)": 1.7, "rev-vdW-DF2": 1.38, "RPBE": 1.24}, "agreement": "The slab's 3 methods with dispersion span 0.32 eV, or 20% of r²SCAN+rVV10's value.", "zero_point_term_to_add_eV": {"r²SCAN+rVV10": 0.01}}, {"quantity": "largest rise", "definition": "Each method's own largest rise from one state to a later one, between the reactants and the products, among the states that it calculated. In r²SCAN+rVV10 it's from the path's start to the saddle.", "eV": {"r²SCAN+rVV10": 0.43, "HSE06-D3(BJ)": 0.64, "rev-vdW-DF2": 0.24, "RPBE": 1.02}, "agreement": "The slab's 3 methods with dispersion span 0.40 eV, or 93% of r²SCAN+rVV10's value.", "zero_point_term_to_add_eV": {"r²SCAN+rVV10": -0.01}}, {"quantity": "adsorption energy", "definition": "The energy of the path's start less that of the reactants apart. It's negative where the gas binds, before it reacts. Only places near the reacting sites were searched.", "eV": {"r²SCAN+rVV10": -0.33, "HSE06-D3(BJ)": -0.29, "rev-vdW-DF2": -0.25, "RPBE": 0.43}, "agreement": "The slab's 3 methods with dispersion agree on the sign, and span 0.08 eV, or 24% of r²SCAN+rVV10's value. RPBE, without dispersion, has the opposite sign to r²SCAN+rVV10.", "zero_point_term_to_add_eV": {"r²SCAN+rVV10": 0.01}}, {"quantity": "reaction energy", "definition": "The energy of the path's end less that of the reactants apart. It's negative where the step releases energy. The product is the minimum in which this path ends, and may not be the lowest.", "eV": {"r²SCAN+rVV10": -1.54, "HSE06-D3(BJ)": -1.35, "rev-vdW-DF2": -1.4, "RPBE": -0.22}, "agreement": "The slab's 3 methods with dispersion agree on the sign, and span 0.19 eV, or 12% of r²SCAN+rVV10's value. RPBE, without dispersion, has the same sign as r²SCAN+rVV10.", "zero_point_term_to_add_eV": {"r²SCAN+rVV10": 0.0}}], "rate_constants": {"about": "log₁₀ of rates in s⁻¹ over one saddle at one site, by harmonic transition-state theory. Each takes its method's energies, and r²SCAN+rVV10's quantum vibrations of the atoms that the zero-point terms cover, with those under 50 cm⁻¹ raised to that. The spread is that of the methods with dispersion. It isn't the whole error, since tunnelling, other paths, anharmonic motion and the other atoms' entropy are left out. None is given where a barrier is too low for the theory, or from a molecule that the method binds by under 3kT. They haven't been checked against measurements, and aren't rates of growth or etching.", "tables": [{"of": "From the gas over the saddle. It's for a free site and an ideal gas at 1 Torr, and holds while adsorbed molecules mostly desorb again. None is given where they would mostly fill the site. ", "rates": [{"celsius": 25, "log10_per_second": {"r²SCAN+rVV10": -0.8, "HSE06-D3(BJ)": -5.1, "rev-vdW-DF2": 1.1, "RPBE": -16.4}, "spread_in_decades": 6.2}, {"celsius": 250, "log10_per_second": {"r²SCAN+rVV10": 0.2, "HSE06-D3(BJ)": -2.2, "rev-vdW-DF2": 1.3, "RPBE": -8.7}, "spread_in_decades": 3.5}, {"celsius": 600, "log10_per_second": {"r²SCAN+rVV10": 0.9, "HSE06-D3(BJ)": -0.5, "rev-vdW-DF2": 1.6, "RPBE": -4.4}, "spread_in_decades": 2.1}]}, {"of": "From the path's start over the saddle. The molecule can desorb instead, so this doesn't rank gases by how readily they react. ", "rates": [{"celsius": 25, "log10_per_second": {"r²SCAN+rVV10": 4.8, "HSE06-D3(BJ)": 1.3, "rev-vdW-DF2": 7.9, "RPBE": null}, "spread_in_decades": 6.6}, {"celsius": 250, "log10_per_second": {"r²SCAN+rVV10": 7.9, "HSE06-D3(BJ)": 5.9, "rev-vdW-DF2": 9.7, "RPBE": null}, "spread_in_decades": 3.8}, {"celsius": 600, "log10_per_second": {"r²SCAN+rVV10": 9.5, "HSE06-D3(BJ)": 8.3, "rev-vdW-DF2": 10.6, "RPBE": null}, "spread_in_decades": 2.3}]}, {"of": "Backwards from the path's end over the saddle. ", "rates": [{"celsius": 25, "log10_per_second": {"r²SCAN+rVV10": -15.0, "HSE06-D3(BJ)": -16.2, "rev-vdW-DF2": -10.7, "RPBE": -8.4}, "spread_in_decades": 5.5}, {"celsius": 250, "log10_per_second": {"r²SCAN+rVV10": -3.1, "HSE06-D3(BJ)": -3.7, "rev-vdW-DF2": -0.6, "RPBE": 0.8}, "spread_in_decades": 3.1}, {"celsius": 600, "log10_per_second": {"r²SCAN+rVV10": 3.3, "HSE06-D3(BJ)": 2.9, "rev-vdW-DF2": 4.8, "RPBE": 5.6}, "spread_in_decades": 1.9}]}]}, "states": {"about": "All of these are r²SCAN+rVV10's, unless a key names another method. An atom's number is its place in the cell, and a bonded neighbour is any atom within about 1.3 times the sum of the covalent radii, which at a saddle can be a mere contact. Energies count from the surface before the step, with any arriving gas far away. An imaginary wavenumber is from DFT's curvature along a direction that the optimiser's model gave, so its size is roughly a lower limit. A slab's gap and edges are those of the whole thin slab at its k-points, surface states and underside included, so they aren't the material's own. Those points omit Γ, so they can overstate even the slab's gap, and serve only to compare states. Where a molecule has no bound empty level, its LUMO is a state of its box. The dipole is the whole cell's, and is positive where its positive end is on top. Bader's charges are left out where their basins were doubtful, and on a slab with covalent bonds between like atoms, where their signs can mislead. Hirshfeld's are on another scale, and are usually several times smaller. ", "in_order": [{"state": "the surface before the step", "is": "a minimum", "lengths_Å": {"Ge49–Ge42": 2.42}, "bonded_neighbours_Å": {"Ge42": "Ge49 2.42, Ge50 2.45, Ge34 2.45, Ge37 2.45", "Ge49": "F73 1.73, F81 1.78, Ge42 2.42, Ge41 2.42"}, "hirshfeld_charges_e": {"Ge42": 0.0, "Ge49": 0.36}, "gap_eV": {"r²SCAN+rVV10": 1.36, "HSE06-D3(BJ)": 1.75}, "band_edges_from_the_vacuum_eV": {"r²SCAN+rVV10": {"highest_filled": -7.32, "lowest_empty": -5.96}, "HSE06-D3(BJ)": {"highest_filled": -7.62, "lowest_empty": -5.87}}, "dipole_e_Å": -1.81}, {"state": "the arriving gas", "is": "a molecule of Br₂", "lengths_Å": {"Br83–Br84": 2.29}, "bonded_neighbours_Å": {"Br83": "Br84 2.29", "Br84": "Br83 2.29"}, "hirshfeld_charges_e": {"Br83": 0.0, "Br84": 0.0}, "homo_lumo_gap_eV": {"r²SCAN+rVV10": 2.64, "HSE06-D3(BJ)": 3.7}}, {"state": "the path's start", "is": "a minimum", "energy_eV": -0.33, "lengths_Å": {"Br83–Br84": 2.29, "Ge49–Br83": 3.6, "Ge42–Br84": 4.19, "Ge49–Ge42": 2.43}, "bonded_neighbours_Å": {"Ge42": "Ge49 2.43, Ge34 2.47, Ge50 2.47, Ge37 2.48", "Ge49": "F73 1.74, F81 1.76, Ge41 2.40, Ge42 2.43", "Br83": "Br84 2.29", "Br84": "Br83 2.29"}, "hirshfeld_charges_e": {"Ge42": 0.0, "Ge49": 0.33, "Br83": 0.05, "Br84": 0.05}, "gap_eV": {"r²SCAN+rVV10": 1.36, "HSE06-D3(BJ)": 1.75}, "dipole_e_Å": -1.67}, {"state": "the saddle", "is": "a saddle", "energy_eV": 0.1, "lengths_Å": {"Br83–Br84": 2.59, "Ge49–Br83": 2.93, "Ge42–Br84": 3.51, "Ge49–Ge42": 2.46}, "bonded_neighbours_Å": {"Ge42": "Ge49 2.46, Ge50 2.47, Ge34 2.48, Ge37 2.48", "Ge49": "F81 1.75, F73 1.77, Ge41 2.44, Ge42 2.46, Br83 2.93", "Br83": "Br84 2.59, Ge49 2.93", "Br84": "Br83 2.59, Ge43 2.68, Ge51 2.78"}, "hirshfeld_charges_e": {"Ge42": 0.0, "Ge49": 0.33, "Br83": -0.01, "Br84": 0.08}, "gap_eV": {"r²SCAN+rVV10": 0.84, "HSE06-D3(BJ)": 1.23}, "dipole_e_Å": -1.78, "other_bonds_since_the_reactants": "Ge43–Br84 and Ge51–Br84 formed"}, {"state": "the path's end", "is": "a minimum", "energy_eV": -1.54, "lengths_Å": {"Br83–Br84": 4.68, "Ge49–Br83": 2.27, "Ge42–Br84": 4.19, "Ge49–Ge42": 2.42}, "bonded_neighbours_Å": {"Ge42": "Ge49 2.42, Ge50 2.43, Ge37 2.44, Ge34 2.45", "Ge49": "F73 1.86, F81 2.16, Br83 2.27, Ge42 2.42, Ge41 2.42", "Br83": "Ge49 2.27", "Br84": "Ge51 2.43, Ge43 2.58"}, "hirshfeld_charges_e": {"Ge42": 0.0, "Ge49": 0.26, "Br83": -0.03, "Br84": 0.11}, "gap_eV": {"r²SCAN+rVV10": 1.28, "HSE06-D3(BJ)": 1.68}, "dipole_e_Å": -1.6, "other_bonds_since_the_reactants": "Ge43–Br84, Ge51–Br84 and Ge52–F81 formed, and Ge43–Ge51 parted"}]}, "structures": {"about": "Positions in Å of the reacting groups and the atoms that hold them, with the vacuum along +z. The minima and saddles are r²SCAN+rVV10's. The slab is periodic in its plane, so two bonded atoms may be printed a cell apart.", "the path's start": "Ge34 5.67 8.52 12.70; Ge37 8.43 5.66 12.58; Ge41 4.22 4.15 13.88; Ge42 7.14 7.12 14.11; Ge43 4.18 9.94 14.05; Ge49 5.63 5.57 15.20; Ge50 9.11 8.00 15.32; Ge51 5.07 11.85 15.27; F73 4.48 6.37 16.24; F81 6.60 4.43 16.13; Br83 6.76 6.87 18.36; Br84 6.01 8.94 17.72", "the saddle": "Ge34 5.66 8.48 12.69; Ge37 8.42 5.66 12.57; Ge41 4.28 4.20 13.94; Ge42 7.11 7.08 14.13; Ge43 4.16 9.85 14.12; Ge49 5.51 5.72 15.40; Ge50 9.07 8.00 15.31; Ge51 5.14 12.01 15.48; F73 4.03 6.61 15.81; F81 6.06 4.52 16.54; Br83 6.34 7.33 17.70; Br84 5.62 9.39 16.31", "the path's end": "Ge34 5.71 8.42 12.63; Ge37 8.48 5.63 12.53; Ge41 4.24 4.24 14.01; Ge42 7.14 7.01 14.03; Ge43 4.04 9.65 13.95; Ge49 5.57 5.74 15.37; Ge50 8.99 7.96 15.29; Ge51 5.30 12.48 15.68; F73 4.29 7.07 15.21; F81 7.04 4.16 15.30; Br83 5.66 5.68 17.64; Br84 5.29 10.11 16.15"}, "notes_on_the_results": {"doubts": ["By the path's end, Ge43–Ge51 parted too. The search didn't ask for that, and the energies include it."]}, "run_times": ["r²SCAN+rVV10 relaxation in VASP, with the learned potential PET-MAD choosing the steps (80 atoms): 1,267 s on 16 vCPUs (AMD EPYC).", "r²SCAN+rVV10 single point in VASP, after a rough start in RPBE, 18 runs (80 to 84 atoms): 318 to 1,730 s each on 32 vCPUs (AMD EPYC, Intel Xeon).", "search for the lowest product with the learned potential PET-MAD and D3(BJ), 2 runs (82 to 84 atoms): 187 to 266 s each on 16 vCPUs (AMD EPYC, Intel Xeon).", "r²SCAN+rVV10 relaxation in VASP, with the learned potential PET-MAD choosing the steps, 14 runs (80 to 84 atoms): 396 to 1,864 s each on 32 vCPUs (AMD EPYC, Intel Xeon).", "r²SCAN+rVV10 relaxation of a molecule in VASP, with the learned potential PET-MAD choosing the steps, 2 runs (2 atoms): 123 to 223 s each on 8 vCPUs (AMD EPYC).", "r²SCAN+rVV10 single point of a molecule in VASP, after a rough start in RPBE, 2 runs (2 atoms): 95 to 199 s each on 8 vCPUs (AMD EPYC).", "relaxations with the learned potential PET-MAD and D3(BJ) (82 atoms): 136 s on 8 vCPUs (AMD EPYC).", "search for the step's paths with the learned potential PET-MAD and D3(BJ), 2 runs (84 atoms): 1,260 to 1,516 s each on 16 vCPUs (AMD EPYC, Intel Xeon).", "starts for a second search with the learned potential PET-MAD and D3(BJ), 2 runs (84 atoms): 131 to 431 s each on 8 vCPUs (AMD EPYC, Intel Xeon).", "searches for saddles and their ends with a learned potential, and not DFT, 2 runs (84 atoms): 49 to 198 s each on one shared H100.", "r²SCAN+rVV10 search for saddles and their ends in VASP, with the learned potential PET-MAD choosing the steps, 2 runs (84 atoms): 15,845 to 18,589 s each on 32 vCPUs (AMD EPYC, Intel Xeon).", "rev-vdW-DF2 single point of a molecule in VASP, after a rough start in RPBE (2 atoms): 129 s on 8 vCPUs (Intel Xeon).", "RPBE single point of a molecule in VASP, after a rough start in RPBE (2 atoms): 41 s on 8 vCPUs (AMD EPYC).", "HSE06-D3(BJ) single point of a molecule in VASP, after a rough start in RPBE (2 atoms): 54 s on 8 vCPUs (Intel Xeon).", "rev-vdW-DF2 single point in VASP, after a rough start in RPBE, 7 runs (82 to 84 atoms): 257 to 1,050 s each on 16 vCPUs (AMD EPYC, Intel Xeon).", "RPBE single point in VASP, after a rough start in RPBE, 7 runs (82 to 84 atoms): 277 to 780 s each on 16 vCPUs (AMD EPYC, Intel Xeon).", "HSE06-D3(BJ) single point in VASP, after a rough start in RPBE, 7 runs (82 to 84 atoms): 1,264 to 8,790 s each on 32 vCPUs (AMD EPYC, Intel Xeon).", "r²SCAN+rVV10 force constants by finite differences in VASP, 7 runs (82 to 84 atoms): 4,414 to 14,552 s each on 32 vCPUs (AMD EPYC, Intel Xeon).", "r²SCAN+rVV10 force constants by finite differences in VASP (2 atoms): 281 s on 8 vCPUs (AMD EPYC).", "single points on a second search's paths with the learned potential PET-MAD and D3(BJ) (84 atoms): 43 s on 4 vCPUs (AMD EPYC).", "search for open lines to the bond with the learned potential PET-MAD and D3(BJ) (84 atoms): 333 s on 16 vCPUs (Intel Xeon).", "r²SCAN+rVV10 search for a direct attack in VASP, with the learned potential PET-MAD choosing the steps (84 atoms): 3,630 s on 32 vCPUs (Intel Xeon).", "search for an intact product with the learned potential PET-MAD and D3(BJ) (84 atoms): 269 s on 16 vCPUs (Intel Xeon)."]}